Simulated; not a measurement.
{"formula": "Sr3InP3", "space_group": "Pnma", "property": "Seebeck coefficient against doping and temperature", "of": {"carriers": "holes"}, "method": {"name": "Boltzmann equation at a constant relaxation time, on HSE06's bands with spin–orbit coupling, as our own script fitted them to its levels and r²SCAN's", "program": "The DFT code and BoltzTraP2 26.3.1", "known_error": "In our only tests with gaps over 1 eV in r²SCAN, on three oxides and TiCoSb, whose gaps reach 2.2 eV, it fell short of all 14 measured coefficients, typically by a third. Our checks add no k-points between the lines that a note describes, so a value can occasionally be off by several times what they show, above all where many bands cross near an edge, as in a supercell."}, "notes": ["Each mass is that of one parabolic band with as many holes and the same conductivity or Seebeck coefficient.", "The values without an axis are for grains of all orientations side by side.", "While one sign of carrier conducts, the coefficient depends on how the relaxation time changes with energy, and not on its length. The second set of values has scattering in proportion to the density of states, which in doped crystals missed measurements by more, nearly always falling short, and sometimes had the wrong sign.", "Doping only moves the Fermi level in the static crystal's bands, which is crude at 10²¹ per cm³. Phonon drag and polarons are left out, and whether the crystal can be so doped or so heated isn't calculated."], "caution": "Some of these results are doubtful; see the notes after them.", "structure": {"cell": {"a": 12.818, "b": 4.324, "c": 13.825}, "sites": [["Sr", "4c", 0.0737, 0.25, 0.1045], ["Sr", "4c", 0.2742, 0.25, 0.2935], ["Sr", "4c", 0.3562, 0.25, 0.003], ["In", "4c", 0.0526, 0.25, 0.7018], ["P", "4c", 0.0467, 0.25, 0.3564], ["P", "4c", 0.0952, 0.25, 0.885], ["P", "4c", 0.2416, 0.25, 0.6281]], "relaxed_in": "r²SCAN+rVV10", "starting_structure": "a measured one from the Crystallography Open Database"}, "values": {"net_doping_per_cm3": [1e+18, 1e+19, 1e+20, 1e+21], "seebeck_coefficient_microvolt_per_K": {"300 K": [454, 264, 116, 38], "600 K": [579, 383, 203, 89], "900 K": [660, 464, 275, 130]}, "seebeck_coefficient_with_scattering_by_density_of_states_microvolt_per_K": {"300 K": [376, 186, 44, -25], "600 K": [486, 290, 110, -4], "900 K": [556, 361, 171, 29]}, "seebeck_coefficient_by_axis_microvolt_per_K": {"a": {"300 K": [479, 288, 129, 28], "600 K": [588, 391, 204, 58], "900 K": [648, 451, 258, 92]}, "b": {"300 K": [440, 249, 103, 46], "600 K": [571, 376, 201, 102], "900 K": [664, 468, 282, 145]}, "c": {"300 K": [487, 298, 140, 24], "600 K": [594, 397, 208, 72], "900 K": [658, 461, 268, 112]}}, "conductivity_over_relaxation_time_1e18_per_ohm_m_s": {"300 K": [0.045, 0.43, 3.5, 16], "600 K": [0.031, 0.3, 2.7, 15], "900 K": [0.022, 0.21, 2.0, 14]}, "conductivity_over_relaxation_time_by_axis_1e18_per_ohm_m_s": {"a": {"300 K": [0.018, 0.18, 1.7, 7.8], "600 K": [0.014, 0.14, 1.3, 6.8], "900 K": [0.01, 0.1, 0.94, 5.7]}, "b": {"300 K": [0.092, 0.87, 6.1, 29], "600 K": [0.056, 0.55, 4.7, 28], "900 K": [0.039, 0.39, 3.6, 26]}, "c": {"300 K": [0.025, 0.25, 2.6, 10], "600 K": [0.021, 0.21, 2.0, 10], "900 K": [0.015, 0.15, 1.4, 9.3]}}, "undoped_seebeck_coefficient_microvolt_per_K": {"900 K": -514}, "undoped_seebeck_coefficient_with_scattering_by_density_of_states_microvolt_per_K": {"900 K": -690}, "undoped_seebeck_coefficient_by_axis_microvolt_per_K": {"a": {"900 K": -509}, "b": {"900 K": -607}, "c": {"900 K": 296}}, "undoped_conductivity_over_relaxation_time_1e18_per_ohm_m_s": {"900 K": 0.0011}, "undoped_conductivity_over_relaxation_time_by_axis_1e18_per_ohm_m_s": {"a": {"900 K": 0.0005}, "b": {"900 K": 0.0024}, "c": {"900 K": 0.00027}}, "undoped_carriers_of_each_sign_per_cm3": {"900 K": 1.1e+16}, "fermi_level_below_the_valence_band_top_eV": {"300 K": [-0.07, -0.01, 0.08, 0.25], "600 K": [-0.22, -0.1, 0.04, 0.23], "900 K": [-0.4, -0.22, -0.03, 0.2]}, "conductivity_mass_in_electron_masses": {"300 K": [0.63, 0.65, 0.81, 1.8], "600 K": [0.92, 0.94, 1.1, 1.9], "900 K": [1.3, 1.3, 1.4, 2.1]}, "seebeck_mass_in_electron_masses": {"300 K": [0.74, 0.76, 0.93, 1.3], "600 K": [0.97, 0.98, 1.1, 1.6], "900 K": [1.2, 1.2, 1.3, 1.7]}, "highest_power_factor_over_relaxation_time_1e10_W_per_m_K2_s": {"300 K": 4.7, "600 K": 12, "900 K": 23}, "doping_at_that_power_factor_per_cm3": {"300 K": 1e+20, "600 K": 3e+20, "900 K": 1e+21}, "seebeck_coefficient_at_that_power_factor_microvolt_per_K": {"300 K": 113, "600 K": 143, "900 K": 130}, "gap_of_these_bands_eV": 1.42}, "ground_state": {"method": "r²SCAN+rVV10", "program": "dft", "energy_above_hull_meV_per_atom": 0, "magnetic_order": "none"}, "notes_on_the_results": {"notes": ["The bands are r²SCAN's, corrected by a fit to HSE06's own levels at 34 k-points. Near the edges the fit misses a point that is left out of it by about 4 meV, on average.", "The bands have a gap of 1.42 eV, against a gap of 1.09 eV in r²SCAN with spin–orbit coupling.", "The sums count the calculated bands' states within 1.2 eV of the band edges, with BoltzTraP2's limit on the Fermi function's argument (fd._FD_XMAX) set to 60. For the second set, our script finds the mean squared velocity at each energy in bins of 0.005 meV, on up to eight randomly shifted k-meshes.", "BoltzTraP2 interpolated the bands from 450 k-points that symmetry leaves distinct, and misses further points near the edges by about 1 meV. The crystal's lattice planes lie up to 13.8 Å apart, so each k-point near a band edge was put on a line of 16 across the zone, at right angles to those planes. As a check, the sums were repeated with lines of half as many, and with a Fourier series that is smoother from one line to the next, each time with other random shifts. That changes the given tables of Seebeck coefficients and conductivities by 4% or less, with a coefficient's size taken as at least 86 μV/K and at most 500.", "The undoped values hang on the gap, and the coefficient above all on the assumption that electrons and holes have the same relaxation time. At 900 K they hold only for a perfect crystal, since a real one's defects can outnumber so few carriers. At 300 and 600 K so few carriers cross the gap that they aren't given.", "The highest power factor is sought among the dopings of 10¹⁷ to 10²¹ per cm³ that give the coefficient the carriers' own sign, and leave the Fermi level within 0.5 eV of the gap. At 900 K it is still rising at one of those limits.", "The remaining notes are on the crystal's structure and ground state.", "Learned potentials relaxed some other structures of this formula and put them higher, and DFT didn't calculate them, so one may still be lower.", "At its size, the gap in r²SCAN+rVV10 is typically 20 to 40% too narrow, by our tests, and can be under half the real one."]}, "run_times": {"this_property": ["r²SCAN single point (28 atoms, 12 k-points): 21 s on 4 vCPUs (AMD EPYC).", "r²SCAN single point (28 atoms, 48 k-points): 14 s on 16 vCPUs (AMD EPYC).", "r²SCAN single point with band energies (28 atoms, 12 k-points, bands at 45 k-points): 20 s on 16 vCPUs (AMD EPYC).", "r²SCAN single point with band energies (28 atoms, 12 k-points, bands at 4 k-points): 26 s on 4 vCPUs (AMD EPYC).", "r²SCAN+SOC single point with band energies, 9 runs (28 atoms, 12 k-points): from 21 s (bands at 10 k-points) to 96 s (bands at 24 k-points) on 16 vCPUs, summing to 9.1 min.", "Gaussian-process model of a hybrid's correction to the bands, 3 runs: 1 to 3 s each on 4 vCPUs (Intel Xeon), summing to 6 s.", "HSE06+SOC single point with band energies, 5 runs (28 atoms, 6 k-points, bands at 6 k-points, light settings): 1.7 to 2.0 min each on 32 vCPUs (AMD EPYC), summing to 9.5 min.", "r²SCAN+SOC single point with band energies, 4 runs (28 atoms, 12 k-points): from 1.8 min (bands at 62 k-points) to 6.0 min (bands at 61 k-points) on 16 vCPUs (Intel Xeon), summing to 17 min.", "BoltzTraP2, band interpolation and Boltzmann transport, 3 runs (28 atoms, 25 bands): from 12 s (450 irreducible k-points) to 13 s (314 irreducible k-points) on 4 vCPUs (AMD EPYC), summing to 37 s.", "Together these used 12 vCPU-hours."]}}